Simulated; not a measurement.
{"step": "Ge• + HF → Ge–F + H", "site": "a dangling bond on Ge, backed by two Si and one Ge", "place": "1.4 Å into the Si₀.₂₅Ge₀.₇₅ from interface 1, relaxed Si₀.₂₅Ge₀.₇₅(001) under SiO₂", "stack": "SiO₂ on relaxed Si₀.₂₅Ge₀.₇₅(001)", "series": ["a molecule that passivates one dangling bond and frees an H atom (at H107, a dangling bond on Ge, backed by two Si and one Ge) in a stack of SiO₂ on relaxed Si₀.₂₅Ge₀.₇₅(001), by the molecule", "the step X• + HF → X–F + H (X is the site's own atom), at the dangling bonds in a stack of SiO₂ on relaxed Si₀.₂₅Ge₀.₇₅(001)", "X• + HF → X–F + H (X is the site's own atom), at the dangling bond that H107 leaves in a stack of SiO₂ on relaxed Si₀.₇₅Ge₀.₂₅(001), and in stacks of the same bonding, by the channel's share of Ge"], "model": "The clean cell has 212 atoms and is 11.2 × 11.2 Å in the plane. It repeats 18 Å of Si₀.₂₅Ge₀.₇₅ and 12 Å of amorphous SiO₂, with no vacuum. In the plane the Si₀.₂₅Ge₀.₇₅ has r²SCAN's lattice constant (a = 5.611 Å). The alloy is ordered, but its atoms that bond to the film's anions are all Si, and those that bear H are Ge. Its band edges are those of a 16-atom cell of another order, which in r²SCAN lay within 0.06 eV (about 10% of the gap) of the mean of six random 64-atom ones. The film is one small, fully bonded network of about 2.2 g/cm³, which stands in for the glass. The channel's atoms with one, two and three bonds to O number 5, 2 and 1 at interface 1, and 4, 3 and 2 at interface 2. The cell has the bonds of a model of SiO₂ on relaxed Si₀.₅Ge₀.₅(001). That is one of 48 networks that were annealed by switching bonds under a model of springs, with four H atoms on chosen sorts of site. The learned potential PET-MAD relaxed the lowest, and r²SCAN chose among eight for a low energy, a clean gap, a small field in the channel and a usual density. The cell was aged until 47 anneals and pushes with PET-MAD proposed nothing that r²SCAN put 0.01 eV lower. r²SCAN then relaxed its atoms and its period. A real interface has many local structures, and this is only one. The alloy's order has two planes of pure Ge and two of half Ge in turn, which a trend with depth will follow.", "method": "Plane-wave PAW DFT in our DFT code, with waves that fade out about a cutoff of 510 eV and end at 561, the one k-point (¼, ¼, ¼) and 0.01 eV of Gaussian smearing. A model of springs sketched routes for this step, with its possible partners and the sides from which they meet. A learned potential followed those, and proposed 4 routes. The meta-GGA r²SCAN took a single point at each one's top, and relaxed the ends of each, with all atoms free in a fixed lattice. It ran a climbing-image nudged elastic band of five inner images on 4 of them, and the one with about the lowest top is given, with a preference for the named bonds and for low ends. The screened hybrid HSE06 then relaxed that route's ends and band again. The values in the double range-separated hybrid HISS and the long-range corrected hybrid LC-ωPBE are single points on HSE06's structures. The values in r²SCAN+rVV10 and the GGA RPBE are single points on r²SCAN's structures. The periodic images of each stage's fitted dipole are removed by this study's own model of layered dielectrics. Every functional's start, top and end were solved with a search for lower electronic states. This is one step at one site of one model, and another mechanism can be lower. The energies have no vibrations, tunnelling or temperature.", "known_errors": "Against 10 measured activation energies of H₂'s reaction with dangling bonds and of the H's loss, with zero-point terms, HSE06 was 0.35 eV off on average (16% of their size). That missed our marks, but beat predicting no change between like cases. The others' mean misses were: HISS 0.36 eV (17%), r²SCAN 0.39 eV (18%). At the Si and Ge of a channel, its barriers counted from H₂ in the gas were on average 0.33 eV too low (21%), and its energies to free an H atom 0.48 eV too high (18%). Some of the measured barriers count from H₂ dissolved in the oxide, which could move that first error by 0.1 eV (6%) either way. Those are all in Si, SiGe, SiC or SiO₂, and no other material's, passivant's or step's energy was checked. In 162 cases drawn at random, a wider search from another seed found a top over 0.1 eV lower in r²SCAN for 11, by up to 1.05 eV (65% of its barrier). In 124 cases, VASP's r²SCAN barrier on the same structures differed by 0.01 eV on average (0.9%). A site alone was relaxed once from the clean stack's structure, with no search for lower forms. ", "notes": ["In HSE06 and r²SCAN the H that is given off ends bonded to Si92, and not as a free atom.", "In LC-ωPBE the end has spin or a change of bonds elsewhere in the stack. Its energy then depends on this thin cell, so no barrier or reaction energy uses it.", "In RPBE the end has a hole in the stack's own bands, or on atoms further from the site. Its energy then may depend on this thin cell, so no barrier or reaction energy uses it."], "conventions": "The reaction energy is the end's less the start's. Each is this route's own local minimum, with the reactants or the products side by side, and their lowest form can lie well under it. Atoms keep their numbers in the clean stack, but for added ones and the site's own H, which follow those, and z runs across the layers. Each near atom is given in one periodic image, so a bond may cross the cell's edge. An IAO charge is an atom's charge in our DFT code's intrinsic atomic orbitals.", "bonds_in_HSE06": {"broken": ["Ge83–Si92", "F213–H214"], "formed": ["Si92–H214", "Ge100–F213"]}, "barrier_eV": {"HSE06": 1.72, "HISS": 1.91, "LC-ωPBE": 1.85, "r²SCAN": 1.63, "r²SCAN+rVV10": 1.63, "RPBE": 1.48}, "reverse_barrier_eV": {"HSE06": 1.28, "HISS": 1.48, "r²SCAN": 1.32, "r²SCAN+rVV10": 1.31}, "reaction_energy_eV": {"HSE06": 0.44, "HISS": 0.43, "r²SCAN": 0.31, "r²SCAN+rVV10": 0.32}, "eV over the neutral dangling bond alone and HF in the gas": {"start": {"HSE06": -0.11, "HISS": -0.16, "LC-ωPBE": -0.11, "r²SCAN": -0.29, "r²SCAN+rVV10": -0.45, "RPBE": 0.24}, "top": {"HSE06": 1.61, "HISS": 1.74, "LC-ωPBE": 1.74, "r²SCAN": 1.34, "r²SCAN+rVV10": 1.19, "RPBE": 1.73}, "end": {"HSE06": 0.33, "HISS": 0.27, "r²SCAN": 0.02, "r²SCAN+rVV10": -0.13}}, "eV over the neutral passivated site alone and a free H atom": {"start": {"HSE06": -1.5, "HISS": -1.45, "LC-ωPBE": -1.29, "r²SCAN": -1.55, "r²SCAN+rVV10": -1.61, "RPBE": -1.42}, "top": {"HSE06": 0.22, "HISS": 0.45, "LC-ωPBE": 0.56, "r²SCAN": 0.08, "r²SCAN+rVV10": 0.02, "RPBE": 0.06}, "end": {"HSE06": -1.06, "HISS": -1.02, "r²SCAN": -1.24, "r²SCAN+rVV10": -1.29}}, "reaction_energy_between_the_separated_parts_eV": {"HSE06": 1.39, "HISS": 1.29, "LC-ωPBE": 1.17, "r²SCAN": 1.25, "r²SCAN+rVV10": 1.17, "RPBE": 1.67}, "agreement_of_the_functionals": {"spread_of_the_barrier": "0.43 eV, or 25% of HSE06's barrier", "all_give_the_reaction_energy_one_sign": true}, "paths": {"HSE06": {"distance_along_it_angstrom": [0.0, 0.92, 2.16, 2.84, 3.91, 4.72, 5.69], "uncorrected_energy_eV": [0.0, 0.32, 0.5, 0.72, 1.72, 0.73, 0.45], "lengths_angstrom": {"Ge83–Si92": [2.4, 2.4, 2.4, 2.39, 2.44, 2.55, 3.04], "Si92–H214": [3.62, 3.21, 2.74, 2.41, 1.82, 1.53, 1.51], "Ge100–F213": [3.11, 3.22, 2.99, 2.83, 1.98, 1.76, 1.77], "F213–H214": [0.95, 0.92, 0.93, 0.93, 1.23, 2.24, 2.85]}}, "r²SCAN": {"distance_along_it_angstrom": [0.0, 0.95, 1.87, 3.16, 3.98, 5.0, 5.7], "uncorrected_energy_eV": [0.0, 0.3, 0.38, 0.83, 1.63, 0.45, 0.31], "lengths_angstrom": {"Ge83–Si92": [2.4, 2.4, 2.4, 2.4, 2.45, 2.64, 3.02], "Si92–H214": [3.65, 3.3, 3.04, 2.35, 1.85, 1.53, 1.51], "Ge100–F213": [3.13, 3.23, 3.05, 2.72, 2.0, 1.77, 1.77], "F213–H214": [0.95, 0.93, 0.94, 0.94, 1.22, 2.45, 2.85]}}}, "hydrogen's_vibrations_in_r²SCAN": {"moving_atoms_with_all_others_held": ["H214"], "harmonic_modes_per_cm": {"start": [675, 821, 3287], "top": ["1162i", 651, 966], "end": [594, 692, 1985]}, "zero_point_energy_to_add_eV": {"barrier": {"H": -0.196, "D": -0.139}, "reverse_barrier": {"H": -0.102, "D": -0.072}, "reaction_energy": {"H": -0.094, "D": -0.066}}}, "rates": {"about": "Estimates as (kT/h) exp(−barrier/kT), with any zero-point term above, and with no entropy or tunnelling. They are for atoms that already lie as at that end, so the supply of a reactant isn't in them. A barrier under 0.15 eV has none, nor has a path with no top between its ends, or an end that is held or that lies over a dip. The isotope ratio is from the harmonic partition functions of the modes above. An error of 0.1 eV is a factor of 18 at 125 °C, and of 6 at 400 °C.", "forward at 125 °C": {"log10_per_second": {"HSE06": -6.4, "HISS": -8.8, "LC-ωPBE": -8.0, "r²SCAN": -5.2, "r²SCAN+rVV10": -5.2, "RPBE": -3.3}, "spread_in_decades": 5.5, "rate_over_that_with_D_for_every_moving_H": 5.4}, "forward at 400 °C": {"log10_per_second": {"HSE06": 1.7, "HISS": 0.3, "LC-ωPBE": 0.8, "r²SCAN": 2.4, "r²SCAN+rVV10": 2.4, "RPBE": 3.5}, "spread_in_decades": 3.2, "rate_over_that_with_D_for_every_moving_H": 2.8}, "reverse at 125 °C": {"log10_per_second": {"HSE06": -2.0, "HISS": -4.5, "r²SCAN": -2.5, "r²SCAN+rVV10": -2.4}, "spread_in_decades": 2.5, "rate_over_that_with_D_for_every_moving_H": 2.6}, "reverse at 400 °C": {"log10_per_second": {"HSE06": 4.3, "HISS": 2.8, "r²SCAN": 4.0, "r²SCAN+rVV10": 4.1}, "spread_in_decades": 1.5, "rate_over_that_with_D_for_every_moving_H": 1.8}}, "electrons_in_HSE06": {"gap of Si₀.₂₅Ge₀.₇₅, eV": 0.83, "start": {"iao_charges": {"F213": -0.52, "H214": 0.46, "Ge100": -0.02}, "hirshfeld_spins": {"Ge100": 0.52}, "localised orbitals over the valence edge of Si₀.₂₅Ge₀.₇₅": [{"eV": -0.28, "spin": "up", "filling": 1.0, "largest_shares": {"Ge100": 0.38, "Ge93": 0.06}}, {"eV": 1.0, "spin": "down", "filling": 0.0, "largest_shares": {"Ge100": 0.31, "Si92": 0.06, "Ge93": 0.05, "Si97": 0.05}}]}, "top": {"iao_charges": {"F213": -0.47, "H214": 0.24, "Ge100": 0.28}, "hirshfeld_spins": {"Ge100": 0.17, "H214": 0.1, "Si99": 0.09, "Si92": 0.09}, "localised orbitals over the valence edge of Si₀.₂₅Ge₀.₇₅": [{"eV": 0.52, "spin": "up", "filling": 1.0, "largest_shares": {"Ge100": 0.15, "H214": 0.12, "Si99": 0.09, "Ge83": 0.08}}]}, "end": {"iao_charges": {"F213": -0.54, "H214": -0.08, "Ge100": 0.46}, "hirshfeld_spins": {"Ge83": 0.39, "Si92": 0.07}}}, "ends_in_HSE06": {"start": [{"atom": "F213", "bonds_angstrom": {"H214": 0.946}}, {"atom": "H214", "bonds_angstrom": {"F213": 0.946}}, {"atom": "Ge100", "bonds_angstrom": {"Si92": 2.382, "Si97": 2.44, "Ge93": 2.456}, "bond_angles_degrees": [102.4, 108.4, 119.0]}], "end": [{"atom": "F213", "bonds_angstrom": {"Ge100": 1.77}}, {"atom": "H214", "bonds_angstrom": {"Si92": 1.513}}, {"atom": "Ge100", "bonds_angstrom": {"F213": 1.77, "Si92": 2.376, "Si97": 2.435, "Ge93": 2.474}, "bond_angles_degrees": [94.2, 95.4, 110.0, 115.4, 116.6, 121.2]}]}, "near_atoms_in_HSE06_angstrom": {"start": {"H214": [-1.37, 0.04, 1.83], "F213": [-0.82, 0.77, 2.06], "Si92": [-0.61, -0.17, -1.71], "Ge100": [0.5, 1.63, -0.62], "Si99": [-2.47, -0.96, -0.43], "O182": [-2.29, -1.11, 1.25], "O201": [3.21, -0.22, 0.81], "Ge84": [0.86, -1.58, -3.01], "O156": [1.95, 0.95, 2.84], "Si97": [-1.23, 3.35, -0.54], "O195": [-1.46, 3.38, 1.1], "O189": [0.03, -3.71, 0.85], "O185": [0.74, -1.23, 3.65], "Ge83": [-1.87, 1.19, -3.22], "Ge95": [2.29, -2.85, -1.51], "Si103": [3.78, -1.38, -0.23], "Ge93": [2.5, 2.6, -1.67], "Si124": [1.17, 0.27, 4.1], "Si113": [-2.97, -2.13, 2.33], "O183": [1.08, 4.03, 1.28], "Si117": [-0.34, 4.03, 2.07], "Si98": [0.99, -4.48, -0.28], "O203": [-0.08, 1.08, 4.68], "O165": [-0.07, 3.39, 3.5], "O190": [-2.62, -1.64, 3.81], "Ge82": [1.06, 4.06, -3.07], "Si132": [-0.7, 2.58, 4.73], "O198": [-2.31, 2.69, 4.53]}, "top, those over 0.1 Å from the start": {"H214": [0.0, 0.0, 0.0], "F213": [0.43, 0.89, 0.74], "Si92": [-0.64, -0.27, -1.68], "Ge100": [0.46, 1.8, -1.01], "O195": [-1.4, 3.27, 1.07], "Ge93": [2.59, 2.7, -1.67], "O203": [-0.13, 1.06, 4.57]}, "end, those over 0.1 Å from the start": {"H214": [0.41, -1.19, -0.17], "F213": [0.4, 1.39, 1.04], "Si92": [-0.34, -0.48, -1.27], "Ge100": [0.39, 1.71, -0.7], "O182": [-2.38, -1.07, 1.27], "O156": [2.04, 0.97, 2.95], "Si97": [-1.32, 3.44, -0.61], "O183": [1.02, 4.08, 1.2]}}, "other_routes_in_r²SCAN": ["Its top lies 0.35 eV under the given one's, and in it Ge83–Si92 also breaks, Si92–F213 also forms and Ge100–F213 doesn't change as named.", "Its top lies 0.07 eV over the given one's.", "Its top lies 0.08 eV over the given one's."], "run_times": ["r²SCAN relaxation in our DFT code (212 atoms): 55 s on 16 vCPUs (AMD EPYC).", "r²SCAN single point with a search for lower states in our DFT code, 6 runs (211 to 213 atoms): 140 to 388 s each on 16 vCPUs (AMD EPYC, Intel Xeon, Intel Xeon 6975P-C).", "sketches of the reaction's routes from a model of springs: 4 s on 2 vCPUs (AMD EPYC).", "searches for saddles and their ends with a learned potential, and not DFT (213 atoms): 65 s on one shared H100.", "r²SCAN single point in our DFT code, 4 runs (213 atoms): 113 to 143 s each on 16 vCPUs (AMD EPYC, Intel Xeon, Intel Xeon 6975P-C).", "r²SCAN relaxation of a reaction's end in our DFT code, 10 runs (211 to 213 atoms): 147 to 467 s each on 16 vCPUs (AMD EPYC, AMD EPYC 9755, Intel Xeon, Intel Xeon 6975P-C, Intel Xeon Platinum 8488C).", "r²SCAN elastic band in our DFT code, 4 runs (213 atoms): 1,153 to 3,844 s each on 32 vCPUs (AMD EPYC, AMD EPYC 9755, Intel Xeon).", "HSE06 relaxation in our DFT code (212 atoms): 328 s on 16 vCPUs (AMD EPYC).", "HSE06 single point with a search for lower states in our DFT code, 2 runs (211 to 212 atoms): 38 to 40 s each on one H200.", "HSE06 relaxation of a reaction's end in our DFT code, 2 runs (213 atoms): 524 to 1,264 s each on 32 vCPUs (Intel Xeon).", "HSE06 elastic band in our DFT code (213 atoms): 8,167 s on 32 vCPUs (AMD EPYC).", "HSE06 single point with a search for lower states in our DFT code, 4 runs (212 to 213 atoms): 38 to 56 s each on one H100.", "HSE06 relaxation of a reaction's end in our DFT code (211 atoms): 20 s on one H200.", "HSE06 relaxation of a reaction's end in our DFT code (212 atoms): 15 s on one H100.", "HISS single point with a search for lower states in our DFT code, 5 runs (212 to 213 atoms): 54 to 71 s each on one H100.", "HISS single point with a search for lower states in our DFT code (211 atoms): 68 s on one H200.", "RPBE single point with a search for lower states in our DFT code, 6 runs (211 to 213 atoms): 89 to 368 s each on 16 vCPUs (AMD EPYC, AMD EPYC 9755, Intel Xeon Platinum 8488C).", "r²SCAN+rVV10 single point with a search for lower states in our DFT code, 6 runs (211 to 213 atoms): 110 to 701 s each on 16 vCPUs (AMD EPYC, Intel Xeon).", "LC-ωPBE single point with a search for lower states in our DFT code, 4 runs (212 to 213 atoms): 77 to 129 s each on one H100.", "LC-ωPBE single point with a search for lower states in our DFT code, 2 runs (211 to 212 atoms): 75 s each on one H200.", "r²SCAN displacements of hydrogen in our DFT code, 3 runs (213 atoms): 367 to 1,043 s each on 16 vCPUs (AMD EPYC 9755, AMD EPYC 9R45, Intel Xeon)."]}